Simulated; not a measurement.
{"subject": "Diffusion of F along the Σ9 (221)[1-10] symmetric tilt boundary of W (bcc)", "series": ["Solutes and the host's own atoms diffusing along the Σ9 (221)[1-10] symmetric tilt boundary of W (bcc), in which the moving element changes", "Diffusion of F along grain boundaries of W (bcc), in which the boundary changes", "Diffusion of F along the Σ9 (221)[1-10] symmetric tilt boundary of metals, in which the host changes"], "method": "Plane-wave PAW r²SCAN, at a cutoff of 570 eV, with no spin–orbit coupling, zero-point energy, tunnelling or entropy. The periodic cell has 148 sites and one defect, 7.1 Å from its images. Its size is fixed, as are the atoms at its second boundary, 13.3 Å away. The perfect crystal's cell has 128 sites, and meshes that are about as dense. A learned potential proposed the defect's forms and the hops between them, some of several atoms at once, within about 4.5 Å of the boundary. An optimiser of ours then relaxed on r²SCAN's forces the forms that might be lowest, and the forms and saddles of the lowest routes, aiming at 0.03 eV/Å, on 4 k-points and with a Gaussian smearing of 0.25 eV. Those runs had no spin. It passed by those of the host's hops that the potential, corrected by the case's DFT results, put about 0.3 eV or more under their route's top. For some lesser hop it found only a path that stays under the route's top, and no saddle. Hops in which atoms pass from site to site in a ring round the cell were left out. Each relaxed hop was traced from end to end, in steps that move no atom by more than about 1 Å, so a short one may have no points but its ends and its top. No frequencies were calculated. Each energy is a single point on 23 k-points, with a search for lower electronic states, extrapolated from a smearing of 0.15 eV. There the program solves a few k-points and interpolates to the rest, and the search's trials take a coarser mesh. The other methods are such single points on r²SCAN's deciding structures, on 23 k-points, scaled to their own volume of W: PBEsol (510 eV, lengths × 0.9952) and RPBE (510 eV, lengths × 1.0091). Lengths, charges and moments are r²SCAN's. A route is a chain of hops that carries F on without end, at least partly along the named direction, and its migration barrier is its highest point over that defect's lowest form. A guest and its vacancy or extra atom travel together, within about half the cell's width, so routes on which they part are left out. Each activation energy counts from the lowest state in its own cell, so where the boundary binds the mover it can have a higher one than the crystal and still carry more. An activation energy adds the cost of forming that defect from the lowest state of F in the same cell, with the host's atoms taken from or given to the perfect crystal.", "known_errors": "In random cases without a gap, a second search, twice as hard and on another potential, changed the easiest direction's value by 0.03 eV on average (2% of the mean value), and by over 0.1 eV in 4 of 32, and the other direction's by 0.02 eV on average (1% of the mean value), and by over 0.1 eV in 3 of 32. In tests, mostly of metals' grain boundaries, a new search in a cell of about twice the area changed the easiest direction's value by 0.15 eV on average (8% of the mean value), and by over 0.1 eV in 7 of 12, and the other direction's by 0.13 eV on average (6% of the mean value), and by over 0.1 eV in 3 of 11. One ordered boundary or interface at 0 K isn't a real one, which is more disordered and has many routes.", "lab_check": "This sort missed its lab check, of activation energies in metals. Differences between guests in one metal were off by 0.41 eV, or 148% of their measured size. Differences between metals' self-diffusion were off by 0.50 eV, or 54% of their measured size. Most guests' measurements are of the triple product, which includes segregation, and were compared with the route's top over the guest in the perfect crystal. The median of three of our higher-energy boundaries stood for a polycrystal. Each was taken in its easiest direction, though a real polycrystal needs the harder ones too.", "clean_boundary": {"method": "r²SCAN", "crystal": "bcc", "sigma": 9, "disorientation_deg": 38.94, "energy_J_m2": 2.921, "excess_volume_A": 0.24, "work_of_separation_J_m2": 4.91, "roomiest_hole_radius_A": 2.18, "roomiest_hole_radius_in_the_bulk_A": 1.77, "repeat_in_coincidence_cells": 3, "found_by": "A search of 2,034 trials on interatomic potentials, ranked by the learned PET-MAD, varied the grains' slide, the boundary's number of atoms and its repeat, at the crystal's composition. r²SCAN relaxed the lowest candidates, and this is the lowest of those that ended soundly, or the simplest that ties with it. Another form lies within 3% of its energy."}, "doubts": ["Some of these results are doubtful; see the notes after them."], "in_the_perfect_crystal": [{"defect": "F on a site", "searched": {"PET-MAD": {"starts": 5, "forms": 2}, "r²SCAN": {"forms": 1}}, "forms": [{"form": "A", "F": {"neighbours_A": {"W": [2.19, 2.33, 2.34, 2.34, 2.35]}, "next_atom_beyond_those_A": 3.35, "Voronoi_volume_A3": 14.9, "from_the_nearest_W_site_A": 1.06, "Bader_charge_e": -0.79}, "over_the_lowest_form_eV": {"r²SCAN": 0.0}}], "lowest_form_over_the_lowest_state_of_F_here_eV": {"r²SCAN": 0.0, "PBEsol": 0.0, "RPBE": 0.0}}, {"defect": "F in place of W, with one W vacancy", "not_calculated": "The learned potential put this defect's forms, and any routes that it found, over 1 eV above another's."}, {"defect": "F as an interstitial", "searched": {"PET-MAD": {"starts": 22, "forms": 2, "paths": 70}, "r²SCAN": {"forms": 1, "paths": 5, "further_tops_looked_at": 5}}, "forms": [{"form": "A", "F": {"neighbours_A": {"W": [2.01, 2.01, 2.02, 2.02]}, "next_atom_beyond_those_A": 2.9, "Voronoi_volume_A3": 10.8, "Bader_charge_e": -0.84}, "over_the_lowest_form_eV": {"r²SCAN": 0.0}}], "lowest_form_over_the_lowest_state_of_F_here_eV": {"r²SCAN": 0.59, "PBEsol": 0.68, "RPBE": 0.81}, "main_hops": [{"hop": 1, "between_forms": ["A", "A"], "atoms_that_move_A": [["F", 1.12]], "F_at_the_top": {"neighbours_A": {"W": [1.97, 1.97, 2.04, 2.37, 2.37]}, "next_atom_beyond_those_A": 2.8, "Voronoi_volume_A3": 10.9, "Bader_charge_e": -0.85}, "top_over_its_two_ends_eV": {"r²SCAN": [0.37, 0.37]}, "top_over_the_lowest_form_eV": {"r²SCAN": 0.37}}], "lowest_route_in_any_direction": {"hops_in_a_repeat": 4, "repeat_A": 3.17, "highest_hop": 1, "migration_barrier_eV": {"r²SCAN": 0.37, "PBEsol": 0.36, "RPBE": 0.33}}}], "at_the_boundary": [{"defect": "F on a site", "searched": {"PET-MAD": {"starts": 64, "forms": 48}, "r²SCAN": {"forms": 4}}, "forms": [{"form": "A", "F": {"height_A": 0.11, "neighbours_A": {"W": [2.2, 2.24, 2.33, 2.43]}, "next_atom_beyond_those_A": 3.08, "Voronoi_volume_A3": 15.9, "from_the_nearest_W_site_A": 0.55, "Bader_charge_e": -0.81}, "over_the_lowest_form_eV": {"r²SCAN": 0.0}}, {"form": "B", "F": {"height_A": 0.15, "neighbours_A": {"W": [2.13, 2.19, 2.36]}, "next_atom_beyond_those_A": 2.81, "Voronoi_volume_A3": 16.1, "from_the_nearest_W_site_A": 0.49, "Bader_charge_e": -0.81}, "over_the_lowest_form_eV": {"r²SCAN": 0.02}}, {"form": "C", "F": {"height_A": 0.12, "neighbours_A": {"W": [2.2, 2.25, 2.32, 2.33]}, "next_atom_beyond_those_A": 3.1, "Voronoi_volume_A3": 15.7, "from_the_nearest_W_site_A": 0.95, "Bader_charge_e": -0.81}, "over_the_lowest_form_eV": {"r²SCAN": 0.04}}], "lowest_form_over_the_lowest_state_of_F_here_eV": {"r²SCAN": 0.0, "PBEsol": 0.0, "RPBE": 0.0}}, {"defect": "F in place of W, with one W vacancy", "searched": {"PET-MAD": {"starts": 421, "forms": 471, "paths": 488}, "r²SCAN": {"forms": 49, "paths": 29, "further_tops_looked_at": 18}}, "forms": [{"form": "A", "F": {"height_A": 1.58, "neighbours_A": {"W": [2.09, 2.16, 2.21]}, "next_atom_beyond_those_A": 2.73, "Voronoi_volume_A3": 16.0, "from_the_nearest_W_site_A": 1.38, "Bader_charge_e": -0.81}, "emptiest_W_site_before_it_was_emptied": {"height_A": 0.97, "neighbours_A": {"W": [2.51, 2.64, 2.66, 2.74, 2.76, 2.76, 2.84, 2.91, 3.02, 3.03, 3.06, 3.26]}, "next_atom_beyond_those_A": 4.0, "Voronoi_volume_A3": 15.8}, "nearest_atom_to_that_site_now_A": 1.66, "F_to_that_A": 1.66, "host_atoms_well_off_their_sites": 2, "over_the_lowest_form_eV": {"r²SCAN": 0.0}}, {"form": "B", "F": {"height_A": 1.56, "neighbours_A": {"W": [2.09, 2.16, 2.21]}, "next_atom_beyond_those_A": 2.72, "Voronoi_volume_A3": 16.0, "from_the_nearest_W_site_A": 1.32, "Bader_charge_e": -0.81}, "emptiest_W_site_before_it_was_emptied": {"height_A": 0.78, "neighbours_A": {"W": [2.62, 2.74, 2.75, 2.76, 2.79, 2.82, 2.86, 2.87, 2.89, 3.11, 3.12, 3.14]}, "next_atom_beyond_those_A": 3.6, "Voronoi_volume_A3": 16.5}, "nearest_atom_to_that_site_now_A": 1.7, "F_to_that_A": 1.81, "host_atoms_well_off_their_sites": 5, "over_the_lowest_form_eV": {"r²SCAN": 0.03}}, {"form": "C", "F": {"height_A": 1.55, "neighbours_A": {"W": [2.09, 2.17, 2.18]}, "next_atom_beyond_those_A": 2.85, "Voronoi_volume_A3": 16.2, "from_the_nearest_W_site_A": 1.34, "Bader_charge_e": -0.81}, "emptiest_W_site_before_it_was_emptied": {"height_A": 0.97, "neighbours_A": {"W": [2.5, 2.65, 2.67, 2.74, 2.74, 2.75, 2.76, 2.94, 3.0, 3.03, 3.05, 3.27]}, "next_atom_beyond_those_A": 4.03, "Voronoi_volume_A3": 15.7}, "nearest_atom_to_that_site_now_A": 1.68, "F_to_that_A": 1.68, "over_the_lowest_form_eV": {"r²SCAN": 0.05}}, {"form": "D", "F": {"height_A": 1.03, "neighbours_A": {"W": [2.09, 2.13, 2.14]}, "next_atom_beyond_those_A": 3.06, "Voronoi_volume_A3": 17.2, "from_the_nearest_W_site_A": 1.47, "Bader_charge_e": -0.81}, "emptiest_W_site_before_it_was_emptied": {"height_A": 1.93, "neighbours_A": {"W": [2.64, 2.65, 2.67, 2.67, 2.72, 2.78, 2.82, 2.84, 3.1, 3.11, 3.15, 3.16, 3.35]}, "next_atom_beyond_those_A": 4.36, "Voronoi_volume_A3": 15.9}, "nearest_atom_to_that_site_now_A": 1.48, "F_to_that_A": 1.48, "host_atoms_well_off_their_sites": 4, "over_the_lowest_form_eV": {"r²SCAN": 0.69}}, {"form": "E", "F": {"height_A": 0.22, "neighbours_A": {"W": [2.19, 2.27, 2.34, 2.4, 2.54]}, "next_atom_beyond_those_A": 3.13, "Voronoi_volume_A3": 14.6, "from_the_nearest_W_site_A": 0.62, "Bader_charge_e": -0.82}, "emptiest_W_site_before_it_was_emptied": {"height_A": 1.89, "neighbours_A": {"W": [2.57, 2.62, 2.68, 2.73, 2.73, 2.76, 2.84, 3.1, 3.16, 3.18, 3.19]}, "next_atom_beyond_those_A": 3.29, "Voronoi_volume_A3": 16.5}, "nearest_atom_to_that_site_now_A": 1.6, "F_to_that_A": 3.67, "host_atoms_well_off_their_sites": 5, "over_the_lowest_form_eV": {"r²SCAN": 0.9}}, {"form": "F", "F": {"height_A": 0.14, "neighbours_A": {"W": [2.13, 2.21, 2.36, 2.41]}, "next_atom_beyond_those_A": 3.19, "Voronoi_volume_A3": 15.7, "from_the_nearest_W_site_A": 0.73, "Bader_charge_e": -0.81}, "emptiest_W_site_before_it_was_emptied": {"height_A": 0.77, "neighbours_A": {"W": [2.62, 2.74, 2.74, 2.76, 2.77, 2.81, 2.84, 2.87, 2.9, 3.08, 3.13, 3.16]}, "next_atom_beyond_those_A": 3.64, "Voronoi_volume_A3": 16.4}, "nearest_atom_to_that_site_now_A": 1.88, "F_to_that_A": 2.98, "host_atoms_well_off_their_sites": 3, "over_the_lowest_form_eV": {"r²SCAN": 1.01}}, {"form": "G", "F": {"height_A": 0.15, "neighbours_A": {"W": [2.14, 2.25, 2.32, 2.36]}, "next_atom_beyond_those_A": 2.74, "Voronoi_volume_A3": 14.4, "from_the_nearest_W_site_A": 0.37, "Bader_charge_e": -0.82}, "emptiest_W_site_before_it_was_emptied": {"height_A": 1.29, "neighbours_A": {"W": [2.62, 2.66, 2.67, 2.79, 2.8, 2.82, 2.88, 3.11, 3.13, 3.24, 3.24, 3.27]}, "next_atom_beyond_those_A": 3.45, "Voronoi_volume_A3": 17.3}, "nearest_atom_to_that_site_now_A": 1.4, "F_to_that_A": 3.03, "host_atoms_well_off_their_sites": 3, "over_the_lowest_form_eV": {"r²SCAN": 1.02}}, {"form": "H", "F": {"height_A": 1.33, "neighbours_A": {"W": [2.18, 2.23, 2.32, 2.38]}, "next_atom_beyond_those_A": 3.02, "Voronoi_volume_A3": 15.4, "from_the_nearest_W_site_A": 1.15, "Bader_charge_e": -0.82}, "emptiest_W_site_before_it_was_emptied": {"height_A": 1.94, "neighbours_A": {"W": [2.66, 2.66, 2.67, 2.67, 2.72, 2.79, 2.8, 2.86, 3.1, 3.12, 3.16, 3.16, 3.31]}, "next_atom_beyond_those_A": 4.37, "Voronoi_volume_A3": 15.9}, "nearest_atom_to_that_site_now_A": 1.71, "F_to_that_A": 3.57, "host_atoms_well_off_their_sites": 5, "over_the_lowest_form_eV": {"r²SCAN": 1.19}}, {"form": "I", "F": {"height_A": 1.78, "neighbours_A": {"W": [2.14, 2.22, 2.24]}, "next_atom_beyond_those_A": 2.79, "Voronoi_volume_A3": 18.0, "from_the_nearest_W_site_A": 1.11, "Bader_charge_e": -0.78}, "emptiest_W_site_before_it_was_emptied": {"height_A": 2.0, "neighbours_A": {"W": [2.51, 2.63, 2.66, 2.67, 2.72, 2.73, 2.77]}, "next_atom_beyond_those_A": 3.08, "Voronoi_volume_A3": 16.1}, "nearest_atom_to_that_site_now_A": 2.07, "F_to_that_A": 2.07, "host_atoms_well_off_their_sites": 2, "over_the_lowest_form_eV": {"r²SCAN": 1.25}}], "main_hops": [{"hop": 1, "between_forms": ["one that isn't listed", "one that isn't listed"], "atoms_that_move_A": [["W", 1.5], ["W", 1.39], ["W", 1.12], ["W", 0.99]], "W_at_the_top": {"height_A": 1.36, "neighbours_A": {"W": [2.51, 2.71, 2.73, 2.77, 2.84, 2.87, 2.92, 2.98, 3.03], "F": [2.81]}, "next_atom_beyond_those_A": 3.38, "Voronoi_volume_A3": 17.4, "Bader_charge_e": 0.02}, "top_over_the_lowest_form_eV": {"r²SCAN": 1.44}}, {"hop": 2, "between_forms": ["one that isn't listed", "one that isn't listed"], "atoms_that_move_A": [["F", 1.72], ["W", 1.27], ["W", 1.2]], "F_at_the_top": {"height_A": 1.29, "neighbours_A": {"W": [2.05, 2.14, 2.21]}, "next_atom_beyond_those_A": 3.03, "Voronoi_volume_A3": 16.0, "Bader_charge_e": -0.81}, "top_over_the_lowest_form_eV": {"r²SCAN": 1.46}}, {"hop": 3, "between_forms": ["one that isn't listed", "one that isn't listed"], "atoms_that_move_A": [["W", 1.51], ["W", 1.39], ["W", 1.1], ["W", 0.97]], "W_at_the_top": {"height_A": 1.37, "neighbours_A": {"W": [2.51, 2.71, 2.72, 2.76, 2.85, 2.88, 2.92, 2.96, 3.02], "F": [2.81]}, "next_atom_beyond_those_A": 3.38, "Voronoi_volume_A3": 17.4, "Bader_charge_e": 0.03}, "top_over_the_lowest_form_eV": {"r²SCAN": 1.49}}, {"hop": 4, "between_forms": ["D", "E"], "atoms_that_move_A": [["W", 1.6], ["W", 1.44], ["F", 1.36]], "F_at_the_top": {"height_A": 0.15, "neighbours_A": {"W": [2.12, 2.22, 2.34, 2.42]}, "next_atom_beyond_those_A": 2.82, "Voronoi_volume_A3": 14.9, "Bader_charge_e": -0.81}, "top_over_its_two_ends_eV": {"r²SCAN": [0.81, 0.6]}, "top_over_the_lowest_form_eV": {"r²SCAN": 1.49}}, {"hop": 5, "between_forms": ["H", "I"], "atoms_that_move_A": [["W", 1.44], ["F", 1.23]], "F_at_the_top": {"height_A": 1.84, "neighbours_A": {"W": [2.16, 2.17, 2.23]}, "next_atom_beyond_those_A": 2.71, "Voronoi_volume_A3": 16.8, "Bader_charge_e": -0.79}, "top_over_its_two_ends_eV": {"r²SCAN": [0.53, 0.47]}, "top_over_the_lowest_form_eV": {"r²SCAN": 1.72}}, {"hop": 6, "between_forms": ["F", "G"], "atoms_that_move_A": [["W", 2.11], ["W", 1.32], ["W", 1.27], ["W", 0.92]], "W_at_the_top": {"height_A": 0.11, "neighbours_A": {"W": [2.56, 2.63, 2.68, 2.7, 2.87, 2.93, 3.0]}, "next_atom_beyond_those_A": 3.29, "Voronoi_volume_A3": 19.4, "Bader_charge_e": 0.06}, "top_over_its_two_ends_eV": {"r²SCAN": [1.21, 1.2]}, "top_over_the_lowest_form_eV": {"r²SCAN": 2.22}}], "lowest_route_along_[1-10]": {"hops_in_a_repeat": 26, "repeat_A": {"[1-10]": 13.44, "[11-4]": 0.0}, "highest_hop": 4, "migration_barrier_eV": {"r²SCAN": 1.49, "PBEsol": 1.3, "RPBE": 1.26}}, "lowest_route_along_[11-4]": {"hops_in_a_repeat": 14, "repeat_A": {"[1-10]": 2.24, "[11-4]": 6.72}, "highest_hop": 6, "migration_barrier_eV": {"r²SCAN": 2.22, "PBEsol": 2.11, "RPBE": 1.99}}}, {"defect": "F as an interstitial", "searched": {"PET-MAD": {"starts": 224, "forms": 111, "paths": 833}, "r²SCAN": {"forms": 31, "paths": 16, "further_tops_looked_at": 30}}, "forms": [{"form": "A", "F": {"height_A": 0.1, "neighbours_A": {"W": [2.12, 2.25, 2.26, 2.38]}, "next_atom_beyond_those_A": 2.73, "Voronoi_volume_A3": 13.9, "Bader_charge_e": -0.82}, "over_the_lowest_form_eV": {"r²SCAN": 0.0}}, {"form": "B", "F": {"height_A": 0.2, "neighbours_A": {"W": [2.13, 2.19, 2.26, 2.33]}, "next_atom_beyond_those_A": 2.78, "Voronoi_volume_A3": 13.8, "Bader_charge_e": -0.82}, "over_the_lowest_form_eV": {"r²SCAN": 0.04}}, {"form": "C", "F": {"height_A": 0.11, "neighbours_A": {"W": [2.12, 2.24, 2.26, 2.35]}, "next_atom_beyond_those_A": 2.74, "Voronoi_volume_A3": 13.9, "Bader_charge_e": -0.83}, "over_the_lowest_form_eV": {"r²SCAN": 0.06}}, {"form": "D", "F": {"height_A": 0.1, "neighbours_A": {"W": [2.12, 2.24, 2.24, 2.39]}, "next_atom_beyond_those_A": 2.73, "Voronoi_volume_A3": 13.9, "Bader_charge_e": -0.82}, "host_atoms_well_off_their_sites": 4, "over_the_lowest_form_eV": {"r²SCAN": 0.09}}, {"form": "E", "F": {"height_A": 0.2, "neighbours_A": {"W": [2.13, 2.19, 2.28, 2.32]}, "next_atom_beyond_those_A": 2.8, "Voronoi_volume_A3": 13.8, "Bader_charge_e": -0.82}, "host_atoms_well_off_their_sites": 4, "over_the_lowest_form_eV": {"r²SCAN": 0.11}}, {"form": "F", "F": {"height_A": 0.11, "neighbours_A": {"W": [2.13, 2.24, 2.25, 2.36]}, "next_atom_beyond_those_A": 2.75, "Voronoi_volume_A3": 13.9, "Bader_charge_e": -0.83}, "host_atoms_well_off_their_sites": 4, "over_the_lowest_form_eV": {"r²SCAN": 0.15}}, {"form": "G", "F": {"height_A": 0.06, "neighbours_A": {"W": [2.14, 2.16, 2.2]}, "next_atom_beyond_those_A": 2.56, "Voronoi_volume_A3": 14.0, "Bader_charge_e": -0.82}, "over_the_lowest_form_eV": {"r²SCAN": 0.17}}, {"form": "H", "F": {"height_A": 1.25, "neighbours_A": {"W": [2.16, 2.2, 2.23, 2.23, 2.27]}, "next_atom_beyond_those_A": 3.13, "Voronoi_volume_A3": 12.8, "Bader_charge_e": -0.82}, "host_atoms_well_off_their_sites": 1, "over_the_lowest_form_eV": {"r²SCAN": 0.43}}, {"form": "I", "F": {"height_A": 0.14, "neighbours_A": {"W": [2.11, 2.12, 2.14, 2.24]}, "next_atom_beyond_those_A": 2.9, "Voronoi_volume_A3": 13.6, "Bader_charge_e": -0.82}, "host_atoms_well_off_their_sites": 1, "over_the_lowest_form_eV": {"r²SCAN": 0.63}}, {"form": "J", "F": {"height_A": 0.02, "neighbours_A": {"W": [2.09, 2.1, 2.14, 2.14]}, "next_atom_beyond_those_A": 2.99, "Voronoi_volume_A3": 13.1, "Bader_charge_e": -0.81}, "host_atoms_well_off_their_sites": 1, "over_the_lowest_form_eV": {"r²SCAN": 0.68}}, {"form": "K", "F": {"height_A": 0.04, "neighbours_A": {"W": [2.15, 2.23, 2.29, 2.36]}, "next_atom_beyond_those_A": 2.66, "Voronoi_volume_A3": 13.9, "Bader_charge_e": -0.82}, "host_atoms_well_off_their_sites": 2, "over_the_lowest_form_eV": {"r²SCAN": 0.98}}, {"form": "L", "F": {"height_A": 0.02, "neighbours_A": {"W": [2.15, 2.17, 2.18, 2.27, 2.35]}, "next_atom_beyond_those_A": 2.85, "Voronoi_volume_A3": 12.2, "Bader_charge_e": -0.82}, "over_the_lowest_form_eV": {"r²SCAN": 1.31}}, {"form": "M", "F": {"height_A": 0.41, "neighbours_A": {"W": [2.06, 2.11, 2.12, 2.34, 2.64]}, "next_atom_beyond_those_A": 3.0, "Voronoi_volume_A3": 13.3, "Bader_charge_e": -0.83}, "host_atoms_well_off_their_sites": 1, "over_the_lowest_form_eV": {"r²SCAN": 1.31}}], "main_hops": [{"hop": 1, "between_forms": ["K", "G"], "atoms_that_move_A": [["F", 1.36], ["W", 0.9], ["W", 0.86], ["W", 0.82]], "F_at_the_top": {"height_A": 0.04, "neighbours_A": {"W": [2.15, 2.23, 2.29, 2.36]}, "next_atom_beyond_those_A": 2.66, "Voronoi_volume_A3": 13.9, "Bader_charge_e": -0.82}, "top": "Its higher end, as no barrier was found between the two.", "top_over_its_two_ends_eV": {"r²SCAN": [0.0, 0.81]}, "top_over_the_lowest_form_eV": {"r²SCAN": 0.98}}, {"hop": 2, "between_forms": ["K", "E"], "atoms_that_move_A": [["F", 2.2], ["W", 1.09], ["W", 1.08]], "F_at_the_top": {"height_A": 0.04, "neighbours_A": {"W": [2.15, 2.23, 2.29, 2.36]}, "next_atom_beyond_those_A": 2.66, "Voronoi_volume_A3": 13.9, "Bader_charge_e": -0.82}, "top": "Its higher end, as no barrier was found between the two.", "top_over_its_two_ends_eV": {"r²SCAN": [0.0, 0.87]}, "top_over_the_lowest_form_eV": {"r²SCAN": 0.98}}, {"hop": 3, "between_forms": ["H", "I"], "atoms_that_move_A": [["F", 2.28], ["W", 1.08], ["W", 0.82]], "F_at_the_top": {"height_A": 0.83, "neighbours_A": {"W": [2.12, 2.13, 2.25, 2.26]}, "next_atom_beyond_those_A": 2.83, "Voronoi_volume_A3": 13.2, "Bader_charge_e": -0.83}, "top_over_its_two_ends_eV": {"r²SCAN": [0.74, 0.54]}, "top_over_the_lowest_form_eV": {"r²SCAN": 1.17}}, {"hop": 4, "between_forms": ["B", "M"], "atoms_that_move_A": [["W", 1.18]], "W_at_the_top": {"height_A": 0.59, "neighbours_A": {"F": [2.11], "W": [2.52, 2.66, 2.73, 2.76]}, "next_atom_beyond_those_A": 2.95, "Voronoi_volume_A3": 16.4, "Bader_charge_e": 0.22}, "top": "Its higher end, as no barrier was found between the two.", "top_over_its_two_ends_eV": {"r²SCAN": [1.27, 0.0]}, "top_over_the_lowest_form_eV": {"r²SCAN": 1.31}}, {"hop": 5, "between_forms": ["D", "L"], "atoms_that_move_A": [["W", 1.11], ["W", 1.08], ["W", 1.08], ["W", 0.92]], "W_at_the_top": {"height_A": 0.01, "neighbours_A": {"F": [2.15], "W": [2.52, 2.59, 2.62, 2.66, 2.74, 2.77, 2.81, 2.88]}, "next_atom_beyond_those_A": 3.25, "Voronoi_volume_A3": 14.5, "Bader_charge_e": 0.12}, "top_over_its_two_ends_eV": {"r²SCAN": [1.32, 0.1]}, "top_over_the_lowest_form_eV": {"r²SCAN": 1.4}}, {"hop": 6, "between_forms": ["F", "L"], "atoms_that_move_A": [["W", 1.16], ["W", 1.15], ["W", 1.13], ["W", 0.96]], "W_at_the_top": {"height_A": 0.34, "neighbours_A": {"W": [2.48, 2.53, 2.79, 2.79, 2.88, 2.88, 2.95, 2.98, 3.07, 3.15]}, "next_atom_beyond_those_A": 3.59, "Voronoi_volume_A3": 17.7, "Bader_charge_e": -0.01}, "top_over_its_two_ends_eV": {"r²SCAN": [1.3, 0.13]}, "top_over_the_lowest_form_eV": {"r²SCAN": 1.44}}, {"hop": 7, "between_forms": ["J", "C"], "atoms_that_move_A": [["F", 2.37], ["W", 1.3]], "F_at_the_top": {"height_A": 0.85, "neighbours_A": {"W": [2.14, 2.16, 2.17, 2.33, 2.54]}, "next_atom_beyond_those_A": 2.75, "Voronoi_volume_A3": 13.3, "Bader_charge_e": -0.82}, "top_over_its_two_ends_eV": {"r²SCAN": [0.87, 1.49]}, "top_over_the_lowest_form_eV": {"r²SCAN": 1.55}}, {"hop": 8, "between_forms": ["H", "M"], "atoms_that_move_A": [["F", 2.71]], "F_at_the_top": {"height_A": 1.03, "neighbours_A": {"W": [1.98, 2.08, 2.08]}, "next_atom_beyond_those_A": 2.65, "Voronoi_volume_A3": 13.9, "Bader_charge_e": -0.82}, "top_over_its_two_ends_eV": {"r²SCAN": [1.24, 0.36]}, "top_over_the_lowest_form_eV": {"r²SCAN": 1.67}}], "lowest_route_along_[1-10]": {"hops_in_a_repeat": 9, "repeat_A": {"[1-10]": 13.44, "[11-4]": 0.0}, "highest_hop": 6, "migration_barrier_eV": {"r²SCAN": 1.44, "PBEsol": 1.37, "RPBE": 1.4}}, "lowest_route_along_[11-4]": {"hops_in_a_repeat": 6, "repeat_A": {"[1-10]": 2.24, "[11-4]": 6.72}, "highest_hop": 8, "migration_barrier_eV": {"r²SCAN": 1.67, "PBEsol": 1.61, "RPBE": 1.5}}}], "result": {"in the perfect crystal": {"carried_in_r²SCAN_by": "F as an interstitial", "activation_energy_eV": {"r²SCAN": 0.96, "PBEsol": 1.04, "RPBE": 1.14}}, "along [1-10]": {"carried_in_r²SCAN_by": "F as an interstitial", "activation_energy_eV": {"r²SCAN": 1.7, "PBEsol": 1.66, "RPBE": 1.77}}, "along [11-4]": {"carried_in_r²SCAN_by": "F as an interstitial", "activation_energy_eV": {"r²SCAN": 1.93, "PBEsol": 1.9, "RPBE": 1.87}}, "segregation_energy_eV_negative_if_bound": {"r²SCAN": -3.68, "PBEsol": -3.48, "RPBE": -3.4}, "easiest_top_over_the_lowest_state_in_the_perfect_crystal_eV": {"r²SCAN": -1.98, "PBEsol": -1.82, "RPBE": -1.63}, "easiest_direction_less_the_perfect_crystal_eV": {"r²SCAN": 0.74, "PBEsol": 0.62, "RPBE": 0.63}, "agreement": "The methods agree on the sign. In r²SCAN, PBEsol and RPBE the activation energy is higher along the boundary. They span 0.12 eV, or 16% of the largest.", "with_the_segregation_energy_counted": {"about": "That difference plus the segregation energy is the change in the activation energy of the flux of F, while it's dilute and in equilibrium with the perfect crystal. A strongly bound one soon fills its sites, and then gains less.", "easiest_direction_less_the_perfect_crystal_eV": {"r²SCAN": -2.94, "PBEsol": -2.86, "RPBE": -2.77}, "agreement": "The methods agree on the sign. In r²SCAN, PBEsol and RPBE that flux has a lower activation energy along the boundary. They span 0.17 eV, or 6% of the largest."}, "log10_rates": {"about": "The common logarithm of (kT/h) exp(−E/kT), per second, with that activation energy as E. The prefactor is assumed, and entropies and correlation are left out, so it may be off by a few powers of ten.", "at_100_C": {"easiest direction": {"r²SCAN": -10.1, "PBEsol": -9.5, "RPBE": -11.0, "spread": 1.5}, "perfect crystal": {"r²SCAN": -0.1, "PBEsol": -1.2, "RPBE": -2.5, "spread": 2.4}}, "at_400_C": {"easiest direction": {"r²SCAN": 0.4, "PBEsol": 0.7, "RPBE": -0.1, "spread": 0.8}, "perfect crystal": {"r²SCAN": 6.0, "PBEsol": 5.4, "RPBE": 4.6, "spread": 1.4}}}}, "structures": {"of": "F as an interstitial, at the boundary, relaxed in r²SCAN", "cell_A": [[11.2041, -6.7224, 0.0], [2.2408, 6.7224, 0.0], [0.0, 0.0, 26.5355]], "boundary_at_z_A": 13.27, "symbols": "W W W W W W W W W W W W W W W W W W W W W W W W W W W W W W W W W W W W W W W W W W W W W W W W W W W W W W W W W W W W W W W W W W W W W W W W W W W W W W W W W W W W W W W W W W W W W W W W W W W W W W W W W W W W W W W W W W W W W W W W W W W W W W W W W W W W W W W W W W W W W W W W W W W W F", "lowest_form_A": [[1.91, 5.36, 0.0], [10.33, -1.67, 0.23], [5.7, 3.0, 0.77], [1.04, 2.96, 0.8], [7.98, -3.82, 0.98], [3.44, 1.23, 1.16], [7.95, 1.4, 1.28], [10.16, -5.34, 1.3], [5.78, 0.05, 1.89], [1.16, 0.06, 1.93], [3.32, 0.08, 24.6], [12.12, 0.03, 24.6], [9.99, 1.42, 25.21], [5.56, 1.39, 25.25], [1.02, 1.23, 25.32], [9.93, -3.83, 25.56], [7.91, 3.0, 25.69], [3.28, 2.98, 25.76], [7.58, -1.69, 26.28], [4.79, -1.35, 26.51], [4.48, 5.33, 26.53], [10.2, 0.08, 2.01], [3.47, -1.5, 2.43], [8.0, -1.5, 2.43], [12.38, -1.5, 2.5], [3.44, 3.73, 2.73], [5.72, -2.99, 2.8], [10.18, -3.0, 2.93], [5.69, 2.25, 3.42], [1.23, 2.25, 3.46], [7.94, -4.49, 3.53], [3.46, 0.77, 3.94], [7.94, 0.77, 3.99], [10.19, -5.96, 4.02], [5.71, -0.76, 4.49], [3.46, 5.96, 4.5], [10.18, -0.75, 4.57], [5.7, 4.48, 5.0], [7.95, -2.23, 5.04], [12.43, -2.24, 5.06], [3.46, 3.0, 5.51], [7.94, 3.0, 5.52], [10.19, -3.73, 5.58], [5.7, 1.5, 6.05], [1.23, 1.51, 6.08], [10.19, 1.51, 6.11], [3.46, 0.01, 6.57], [7.94, 0.0, 6.61], [12.43, 0.01, 6.64], [5.71, -1.5, 7.11], [3.46, 5.23, 7.12], [10.19, -1.49, 7.17], [5.7, 3.74, 7.63], [7.94, -2.99, 7.7], [12.43, -2.98, 7.7], [7.94, 2.24, 8.16], [3.46, 2.25, 8.18], [10.19, -4.46, 8.22], [5.7, 0.74, 8.65], [1.24, 0.79, 8.71], [10.18, 0.77, 8.73], [3.48, -0.74, 9.18], [7.94, -0.78, 9.24], [12.42, -0.74, 9.26], [3.46, 4.53, 9.69], [5.71, -2.26, 9.72], [10.18, -2.25, 9.8], [5.69, 3.0, 10.28], [1.25, 3.03, 10.44], [7.92, -3.74, 10.46], [7.88, 1.48, 10.72], [3.53, 1.56, 10.8], [10.19, -5.2, 10.79], [5.69, -0.09, 11.23], [10.12, -0.06, 11.33], [1.27, -0.02, 11.24], [3.52, -1.48, 11.81], [7.89, -1.39, 11.98], [12.42, -1.23, 12.06], [3.5, 3.94, 12.22], [5.54, -3.0, 12.4], [10.15, -2.97, 12.47], [5.89, 1.65, 13.03], [8.63, 1.35, 13.25], [8.95, -5.33, 13.26], [11.45, -5.32, 13.23], [3.19, 2.07, 13.76], [7.74, -3.0, 14.05], [12.36, -2.96, 14.11], [5.49, 3.84, 14.25], [10.01, -1.24, 14.45], [5.5, -1.42, 14.56], [3.25, 5.25, 14.67], [7.67, -0.05, 15.17], [12.29, -0.06, 15.21], [3.27, -0.05, 15.33], [9.97, 1.5, 15.72], [5.47, 1.5, 15.74], [1.04, 1.48, 15.8], [9.99, -3.73, 16.04], [7.73, 3.0, 16.11], [3.26, 3.02, 16.28], [7.75, -2.24, 16.71], [12.2, -2.25, 16.77], [5.51, 4.49, 16.82], [9.98, -0.76, 17.23], [5.51, -0.76, 17.28], [3.25, 5.96, 17.33], [7.74, 0.76, 17.79], [9.98, -5.96, 17.81], [3.26, 0.75, 17.87], [7.75, -4.47, 18.3], [5.5, 2.24, 18.35], [1.02, 2.25, 18.36], [9.98, -2.99, 18.81], [5.51, -2.99, 18.83], [3.25, 3.74, 18.91], [7.75, -1.49, 19.35], [12.21, -1.5, 19.39], [3.26, -1.5, 19.42], [9.98, 0.0, 19.88], [5.51, 0.01, 19.91], [1.01, 0.0, 19.94], [7.75, 1.51, 20.41], [9.98, -5.22, 20.42], [3.26, 1.5, 20.47], [7.75, -3.73, 20.93], [1.01, 2.99, 21.0], [5.51, 3.0, 21.0], [5.51, -2.23, 21.46], [9.98, -2.24, 21.48], [3.26, 4.47, 21.52], [7.75, -0.74, 21.96], [12.21, -0.78, 22.02], [3.26, -0.76, 22.03], [9.98, 0.76, 22.5], [5.51, 0.79, 22.53], [1.01, 0.75, 22.57], [9.99, -4.51, 23.02], [7.75, 2.26, 23.04], [3.26, 2.26, 23.09], [7.76, -3.0, 23.58], [12.2, -3.01, 23.75], [5.52, 3.75, 23.76], [5.56, -1.48, 24.01], [9.93, -1.5, 24.09], [3.24, 5.21, 24.1], [7.77, 0.1, 24.54], [4.9, 6.83, 13.16]], "top_of_the_easiest_route_A": [[1.91, 5.36, 0.0], [10.33, -1.67, 0.23], [5.7, 3.0, 0.77], [1.04, 2.96, 0.8], [7.98, -3.82, 0.98], [3.44, 1.23, 1.16], [7.95, 1.4, 1.28], [10.16, -5.34, 1.3], [5.78, 0.05, 1.89], [1.16, 0.06, 1.93], [3.32, 0.08, 24.6], [12.12, 0.03, 24.6], [9.99, 1.42, 25.21], [5.56, 1.39, 25.25], [1.02, 1.23, 25.32], [9.93, -3.83, 25.56], [7.91, 3.0, 25.69], [3.28, 2.98, 25.76], [7.58, -1.69, 26.28], [4.79, -1.35, 26.51], [4.48, 5.33, 26.53], [10.19, 0.08, 2.01], [3.46, -1.5, 2.43], [7.99, -1.5, 2.43], [12.37, -1.51, 2.5], [3.43, 3.73, 2.72], [5.71, -2.99, 2.8], [10.16, -3.0, 2.92], [5.67, 2.25, 3.41], [1.21, 2.25, 3.45], [7.93, -4.49, 3.52], [3.45, 0.76, 3.94], [7.92, 0.77, 3.98], [10.18, -5.96, 4.02], [5.69, -0.76, 4.48], [3.44, 5.95, 4.5], [10.16, -0.75, 4.56], [5.68, 4.47, 5.0], [7.92, -2.23, 5.04], [12.4, -2.25, 5.05], [3.44, 2.99, 5.5], [7.92, 2.99, 5.52], [10.17, -3.74, 5.58], [5.67, 1.49, 6.05], [1.2, 1.49, 6.08], [10.16, 1.5, 6.1], [3.43, -0.01, 6.57], [7.91, 0.0, 6.61], [12.4, -0.0, 6.63], [5.67, -1.5, 7.11], [3.43, 5.22, 7.12], [10.16, -1.5, 7.16], [5.67, 3.73, 7.62], [7.91, -2.99, 7.69], [12.4, -3.0, 7.69], [7.9, 2.24, 8.16], [3.43, 2.23, 8.16], [10.15, -4.48, 8.21], [5.66, 0.74, 8.66], [1.19, 0.75, 8.7], [10.14, 0.76, 8.71], [3.42, -0.77, 9.21], [7.9, -0.77, 9.23], [12.39, -0.76, 9.25], [3.44, 4.46, 9.72], [5.66, -2.24, 9.73], [10.14, -2.25, 9.8], [5.65, 2.99, 10.28], [1.19, 2.98, 10.42], [7.88, -3.7, 10.4], [7.84, 1.5, 10.74], [3.46, 1.48, 10.74], [10.13, -5.22, 10.77], [5.64, -0.06, 11.26], [10.04, 0.04, 11.24], [1.23, -0.07, 11.3], [3.41, -1.44, 11.92], [7.86, -1.39, 11.97], [12.5, -1.43, 11.86], [3.49, 3.74, 12.37], [5.56, -2.95, 12.37], [10.1, -3.01, 12.47], [5.59, 1.85, 12.92], [8.32, 1.45, 13.33], [8.76, -5.07, 13.25], [11.34, -5.35, 13.26], [2.71, 1.38, 13.3], [7.7, -2.93, 14.14], [12.43, -3.01, 14.06], [5.59, 3.93, 14.26], [9.96, -1.46, 14.73], [5.55, -1.36, 14.57], [3.32, 5.46, 14.48], [7.76, -0.08, 15.26], [12.27, 0.02, 15.28], [3.37, -0.03, 15.3], [9.99, 1.49, 15.76], [5.57, 1.55, 15.7], [1.12, 1.51, 15.76], [10.03, -3.74, 16.08], [7.78, 3.02, 16.17], [3.33, 3.04, 16.14], [7.77, -2.25, 16.79], [12.29, -2.25, 16.74], [5.54, 4.53, 16.81], [10.02, -0.77, 17.29], [5.55, -0.73, 17.31], [3.3, 5.98, 17.29], [7.77, 0.77, 17.83], [10.02, -5.96, 17.81], [3.31, 0.8, 17.85], [7.78, -4.48, 18.33], [5.54, 2.26, 18.33], [1.06, 2.26, 18.34], [10.02, -3.0, 18.83], [5.53, -2.97, 18.85], [3.3, 3.75, 18.86], [7.78, -1.49, 19.38], [12.26, -1.49, 19.39], [3.29, -1.48, 19.4], [10.02, 0.0, 19.9], [5.53, 0.02, 19.92], [1.05, 0.01, 19.92], [7.76, 1.52, 20.43], [10.02, -5.22, 20.43], [3.28, 1.52, 20.45], [7.77, -3.72, 20.95], [1.05, 3.0, 21.0], [5.52, 3.02, 21.0], [5.53, -2.22, 21.47], [10.01, -2.24, 21.49], [3.28, 4.48, 21.51], [7.77, -0.73, 21.97], [12.24, -0.77, 22.02], [3.28, -0.74, 22.02], [10.0, 0.76, 22.51], [5.52, 0.8, 22.54], [1.04, 0.76, 22.56], [10.01, -4.5, 23.02], [7.76, 2.27, 23.05], [3.28, 2.27, 23.09], [7.77, -2.99, 23.59], [12.21, -3.01, 23.75], [5.53, 3.76, 23.76], [5.57, -1.47, 24.01], [9.94, -1.51, 24.09], [3.25, 5.22, 24.09], [7.78, 0.1, 24.54], [10.99, -0.5, 13.08]]}, "notes_on_the_results": {"doubts": ["For F in place of W, with one W vacancy, at the boundary: its highest hop along [11-4] moves 4 atoms at once, by 5.6 Å in all, in a cell only 7.1 Å wide, so its barrier may depend on that width.", "For F as an interstitial, at the boundary: in this narrow cell it can travel through its periodic image, by a closed row of displaced atoms or by leaving a part of itself behind, which is no lone defect's route. Such forms, and the hops whose proposed paths do so, were set aside. "]}, "run_times": ["search for forms and paths on the learned potential PET-MAD, 40 runs (127 to 149 atoms): 2 to 2,087 s each on 8 vCPUs (AMD EPYC, Intel Xeon).", "search for forms and paths on the learned potential PET-MAD, 3 runs (147 to 149 atoms): 2,460 to 7,108 s each on 16 vCPUs (AMD EPYC).", "r²SCAN relaxations of forms, paths and saddles in the DFT code, 193 runs (128 to 149 atoms): 169 to 6,141 s each on 16 vCPUs (AMD EPYC, AMD EPYC 9755, Intel Xeon, Intel Xeon 6975P-C, Intel Xeon Platinum 8259CL, Intel Xeon Platinum 8488C).", "r²SCAN single point, with a search for lower electronic states, in the DFT code, 34 runs (129 to 149 atoms): 44 to 68 s each on one H100.", "PBEsol stresses of the perfect crystal, for its lattice, in the DFT code (1 atoms): 4 s on 16 vCPUs (AMD EPYC).", "PBEsol single point, with a search for lower electronic states, in the DFT code, 14 runs (129 to 149 atoms): 17 to 48 s each on one H100.", "RPBE stresses of the perfect crystal, for its lattice, in the DFT code (1 atoms): 5 s on 16 vCPUs (AMD EPYC).", "RPBE single point, with a search for lower electronic states, in the DFT code, 13 runs (147 to 149 atoms): 26 to 40 s each on one H100.", "r²SCAN single point, with a search for lower electronic states, in the DFT code, 6 runs (128 to 147 atoms): 372 to 1,751 s each on 16 vCPUs (AMD EPYC, Intel Xeon).", "r²SCAN single point, with a search for lower electronic states, in the DFT code, 2 runs (128 to 129 atoms): 40 to 42 s each on one H200.", "PBEsol single point, with a search for lower electronic states, in the DFT code, 2 runs (128 to 129 atoms): 18 to 19 s each on one H200.", "RPBE single point, with a search for lower electronic states, in the DFT code, 3 runs (128 to 129 atoms): 16 to 21 s each on one H200.", "r²SCAN relaxations of forms, paths and saddles in the DFT code, 5 runs (129 atoms): 147 to 1,610 s each on 8 vCPUs (AMD EPYC).", "r²SCAN relaxations of forms, paths and saddles in the DFT code, in which at least one calculation stopped for want of memory: 202 s on 8 vCPUs (AMD EPYC).", "PBEsol single point, with a search for lower electronic states, in the DFT code (128 atoms): 125 s on 16 vCPUs (AMD EPYC).", "RPBE single point, with a search for lower electronic states, in the DFT code (128 atoms): 130 s on 16 vCPUs (AMD EPYC)."]}